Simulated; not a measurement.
{"formula": "Ti3VGa2", "space_group": "Cmmm", "property": "orbital make-up of the electronic states", "method": {"name": "r²SCAN, with Löwdin's projections of the states", "program": "our DFT code", "known_error": "In our tests on 61 crystals, our DFT code and VASP agreed within 0.05 eV on a centre and 1 point on a share nine times in ten, but another choice of orbitals often changes a share by 10 to 60% of itself, and typically moves a centre by 0.1 eV, or by 0.3 for an early metal's d and 0.7 for a metal's p."}, "notes": ["Our DFT code projects the states on free atoms' orbitals, made orthogonal by Löwdin's method, and our own script averages over energy, so counts and shares are approximate.", "A shell's centre is the mean energy of the middle 80% of its filled states, over all its element's atoms, and its marks are the means around their 10% and 90% points. Its count includes its share of the bonds, so a formally empty shell has one too.", "Energies are from the Fermi level, and states are counted down to −17 eV. A shell may have gaps between its marks, so its centre is a mean and needn't be a level. Weight in a distant band can pull a mark far out, and the centre too.", "Densities of states are of both spins, and are converged to about 5%, except beside narrow peaks and in dips. Those at the Fermi level are averaged over about 0.1 eV, so beside a steep edge they take in its tail.", "The rest of the states lies in shells that aren't named, such as most elements' outer s, or in no orbital, as between the atoms. Most metals' empty p shells aren't projected on, so their neighbours' counts and shares take in part of that weight.", "The remaining notes are on the crystal's structure and ground state.", "r²SCAN can give a metal moments that are too large, or that the real one lacks, and can choose the wrong order."], "structure": {"cell": {"a": 4.175, "b": 12.844, "c": 3.493}, "sites": [["Ti", "2a", 0, 0, 0], ["Ti", "4i", 0, 0.3303, 0], ["V", "2c", 0.5, 0, 0.5], ["Ga", "4j", 0, 0.1561, 0.5]], "relaxed_in": "r²SCAN", "starting_structure": "a calculated one from the Alexandria database"}, "values": {"filled_shells": {"Ti 3d": {"electrons_per_atom": 2.9, "centre_eV": -1.51, "lower_mark_eV": -4.1, "upper_mark_eV": -0.3}, "V 3d": {"electrons_per_atom": 3.9, "centre_eV": -1.4, "lower_mark_eV": -2.9, "upper_mark_eV": -0.4}, "Ga 4s": {"electrons_per_atom": 1.2, "centre_eV": -6.87, "lower_mark_eV": -8.5, "upper_mark_eV": -3.9}, "Ga 4p": {"electrons_per_atom": 2.6, "centre_eV": -2.6, "lower_mark_eV": -5.6, "upper_mark_eV": -0.8}}, "states_at_the_fermi_level_per_eV_per_atom": 0.69, "mean_states_per_eV_per_atom_in_ranges_from_the_fermi_level": {"−1.5 to 0 eV": 1.0, "−0.3 to 0 eV": 0.76, "0 to 0.3 eV": 0.62, "0 to 1.5 eV": 0.86}, "shares_at_the_fermi_level_percent": {"Ti 3d": 62, "V 3d": 24, "Ga 4p": 8, "the rest": 6}, "states_at_the_fermi_level_per_eV_per_atom_of_its_element": {"Ti 3d": 0.86, "V 3d": 0.98, "Ga 4s": 0.007, "Ga 4p": 0.16}}, "ground_state": {"method": "r²SCAN", "program": "our DFT code", "energy_above_hull_meV_per_atom": 36, "magnetic_order": "ferromagnetic"}, "notes_on_the_results": {"notes": ["Within 1.5 eV of the Fermi level the density of states, per eV and atom and averaged over about 0.1 eV, is highest (1.52) at +1.45 eV. Within 1.5 eV of the Fermi level it is lowest (0.59) at +0.20 eV.", "The remaining notes are on the crystal's structure and ground state.", "The crystal lies 36 meV per atom above another structure of this formula, one built by analogy with a form of Ti₃NbAl₂, in space group P-3m1."]}, "run_times": {"this_property": ["Our DFT code, r²SCAN single point with density of states (6 atoms, 810 k-points, 5,491-point k-mesh for the density of states, spin-polarised): 49 s on 16 vCPUs (AMD EPYC)."]}}